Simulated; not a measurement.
{"formula": "TiNb6V", "space_group": "Cmmm", "property": "Bader charges", "method": {"name": "r²SCAN, with Bader's analysis of the density", "program": "our DFT code", "known_error": "In our tests on over 100 crystals, our DFT code's and VASP's mean charges of an element differed by 0.01 e in the median, and by about 0.3 e at most, in perchlorates, where our DFT code's match a calculation with all the electrons."}, "notes": ["Sites are numbered by element in the order of the structure's list, and are given only where an element's atoms differ by 0.05 e or more.", "A Bader charge is not an oxidation state: in a salt it's usually smaller, and in an alloy it also counts how the atoms share the space.", "Our own script averages the atoms' charges, and gives any maximum of the density on a bond between two like atoms of a non-metal or metalloid to those atoms.", "Electrons between the atoms, as in an electride, count as an atom's unless the density has a maximum there.", "The remaining notes are on the crystal's structure and ground state.", "r²SCAN can give a metal moments that are too large, or that the real one lacks, and can choose the wrong order."], "values": {"mean_charges_e": {"Ti": 0.88, "Nb": -0.17, "V": 0.13}, "charges_of_unlike_sites_e": {"Nb1": -0.16, "Nb2": -0.2, "Nb3": -0.14}, "mean_basin_volumes_Å3": {"Ti": 12.1, "Nb": 18.9, "V": 14.5}}, "structure": {"cell": {"a": 6.576, "b": 9.335, "c": 4.567}, "sites": [["Ti", "2a", 0, 0, 0], ["Nb", "4e", 0.25, 0.25, 0], ["Nb", "4h", 0.2589, 0, 0.5], ["Nb", "4j", 0, 0.2472, 0.5], ["V", "2b", 0.5, 0, 0]], "relaxed_in": "r²SCAN", "starting_structure": "a calculated one from the Alexandria database"}, "ground_state": {"method": "r²SCAN", "program": "our DFT code", "energy_above_hull_meV_per_atom": 43, "magnetic_order": "ferrimagnetic"}, "run_times": {"this_property": ["Our DFT code, r²SCAN single point with Bader charges (8 atoms, 648 k-points, spin-polarised): 35 s on 16 vCPUs (AMD EPYC)."]}}